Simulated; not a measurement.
{"formula": "Li(H2SeO3)(HSeO3)", "space_group": "Pc", "property": "an insulator's band gap by Slater's half-occupation idea, a semilocal stand-in for GW", "method": {"name": "the DFT-1/2 method, starting from the crystal as relaxed in r²SCAN", "program": "VASP 6.6.1; Quantum ESPRESSO 7.5 for the free atoms' tabulated potentials", "run_in": "PBEsol-1/2", "in_general": "Ferreira, Marques and Teles's method (2008) adds to PBEsol the change in an atom's potential on losing half an electron, cut off to give the widest gap. It is self-consistent, without spin–orbit coupling. Against Tran and Blaha's measured gaps (2017), ours average 0.3 eV too wide for 32 semiconductors (at worst 1.0), and too narrow for five wide-gap oxides (0.5), seven wide-gap halides (1.0), and copper(I) oxide and halides (0.9). Quantum ESPRESSO's atomic code gives that change in the potential, and VASP the levels. Our own scripts trim the change, add it to the PAW data, choose the shells and radii, and find the band edges.", "caveats": ["Its base functional and its rule for d shells were kept here partly because the alternatives overshot measured gaps further, and this crystal may have been among those compared."]}, "values": {"band_gap_in_PBEsol-1/2_in_eV": 5.63, "excess_of_the_least_direct_gap_over_the_band_gap_in_PBEsol-1/2_in_eV": 0.09}, "structure": {"cell": {"a": 5.46, "b": 7.935, "c": 7.137, "beta": 122.91}, "sites": [["Li", "2a", 0, 0.2395, 0], ["H", "2a", 0.0072, 0.392, 0.6063], ["H", "2a", 0.4996, 0.2269, 0.5605], ["H", "2a", 0.9039, 0.1485, 0.3317], ["Se", "2a", 0.33, 0.1008, 0.7752], ["Se", "2a", 0.6149, 0.3935, 0.2282], ["O", "2a", 0.0764, 0.0247, 0.5226], ["O", "2a", 0.171, 0.2724, 0.8038], ["O", "2a", 0.4164, 0.2904, 0.3009], ["O", "2a", 0.5792, 0.2045, 0.7204], ["O", "2a", 0.8094, 0.2291, 0.1973], ["O", "2a", 0.9015, 0.4801, 0.4811]], "relaxed_in": "r²SCAN", "starting_structure": "a measured one, of the deuterated compound, from the Crystallography Open Database"}, "notes_on_the_results": {"notes": ["Band gap in PBEsol-1/2, by VASP, on the structure that r²SCAN gave: 5.63 eV, indirect, from the zone-boundary point k = (0.5, 0, 0) to the zone-boundary point k = (0.5, 0.5, 0). The least direct gap is 5.72 eV, at a point near k = (0.49, 0.34, 0). Here k is in the reciprocal axes of the conventional cell.", "In plain PBEsol, the valence top's projection on the atoms' orbitals is 80% O p and 11% Se p. Half an electron was taken from O 2p.", "The radius was scanned on a coarser k-mesh, where plain PBEsol gives a gap of 4.35 eV. With O 2p's potential cut off at 1.06, 1.24 and 1.45 Å, the gap is 5.36, 5.59 and 5.59 eV, so 1.34 Å was taken, at the peak of a curve through those.", "With the correction, the projection is 69% O p, 15% Se p and 12% Se s at the valence top, and 51% Se p and 27% O p at the conduction bottom.", "Band gap in r²SCAN itself, by our DFT code in the ground state: 4.80 eV, indirect, from the zone-boundary point k = (0.5, 0, 0) to the zone-boundary point k = (0.5, 0.5, 0)."]}, "run_times": {"this_calculation": ["VASP, PBEsol-1/2 ground state and band-edge search, with the coarser runs that choose the correction (24 atoms, 40 k-points): 10 min on 16 vCPUs (AMD EPYC)."]}}